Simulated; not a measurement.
{"series": "Core levels after adsorption of SiH3 on the metals, nitrides and oxides that meet in selective deposition", "what_changes": "the surface", "about": "These values are gathered from the members' own records, and the series may have further members that aren't given here. A pair of members is compared in the methods that have both. The methods disagree on it if two put it in opposite orders, each by more than any stated margin, and it's otherwise too close to tell if one is within that margin. Signs are counted likewise. A percentage is null where the mean size is within the margin. Agreement between methods doesn't show that they're right.", "quantities": [{"quantity": "Si 2p3/2 binding energy from the Fermi level, in eV", "methods_and_checks": ["Plane-wave PAW DFT in VASP 6.6.1, as the difference of total energies with and without a core hole, corrected on a surface for the hole's periodic images. Each functional takes the same structure, which r²SCAN+rVV10 in our DFT code relaxed, mostly from a learned potential's proposal. Each element's binding energies are tied to one measured line, so the functionals' agreement on their size shows little, and it's their changes between members that test them. The runs have a frozen core, and on our test molecules r²SCAN's 2p shifts of Al, Si, P and S were on average 6 to 7% larger than all-electron PySCF's, by up to 0.6 eV, and some metals' were off by as large a share or more. A small shift whose initial- and final-state parts nearly cancel can be off by a larger one. A member with unlike atoms of an element gives the sort that its note names. Unless the quantity names an element, that atom can be of another element from one member to the next, as the one that binds comes first. Outside metals each face has its own zero, its vacuum level, so a change of binding energy between faces includes that of their potentials, and spectra wouldn't show it as it stands. Members can differ in their site and coverage, and their own records have the known errors."], "members": [{"member": "bare Cu(111)", "note": "2p3/2 of Si in SiH3, bonded to 3 H, and to 3 Cu of the surface; its sort is unchecked against measurements", "r²SCAN": 99.58, "RPBE": 99.64, "PBEsol": 99.63}, {"member": "bare Ru(0001)", "note": "2p3/2 of Si in SiH3, bonded to 3 H, and to 3 Ru of the surface; its sort is unchecked against measurements", "r²SCAN": 99.09, "RPBE": 99.17, "PBEsol": 99.27}, {"member": "Ru(0001), with a quarter layer of O in hcp hollows (2×2)", "note": "2p3/2 of Si in SiH3, bonded to 3 H, and to 3 Ru of the surface; its sort is unchecked against measurements", "r²SCAN": 99.4, "RPBE": 99.47, "PBEsol": 99.47}, {"member": "bare Mo(110)", "note": "2p3/2 of Si in SiH3, bonded to 3 H, and to 3 Mo of the surface; its sort is unchecked against measurements", "r²SCAN": 99.68, "RPBE": 99.73, "PBEsol": 99.78}, {"member": "bare TiN(100)", "note": "2p3/2 of Si in SiH3, bonded to 3 H, and to 2 Ti of the surface; its sort is unchecked against measurements", "r²SCAN": 99.81, "RPBE": 99.81, "PBEsol": 99.8}], "agreement": {"margin": 0.1, "all methods": {"on_each_member's_sign": {"agree": 5, "disagree": 0}, "on_each_pair's_order": {"agree": 8, "disagree": 0, "too_close_to_tell": 2}}, "RPBE against r²SCAN": {"on_each_member's_sign": {"agree": 5, "disagree": 0}, "on_each_pair's_order": {"agree": 8, "disagree": 0, "too_close_to_tell": 2}, "mean_difference": 0.052, "mean_absolute_difference_as_percent_of_the_mean_size": 0.1, "mean_absolute_difference_in_changes_between_members_as_percent_of_their_mean_size": 10.5}, "PBEsol against r²SCAN": {"on_each_member's_sign": {"agree": 5, "disagree": 0}, "on_each_pair's_order": {"agree": 8, "disagree": 0, "too_close_to_tell": 2}, "mean_difference": 0.078, "mean_absolute_difference_as_percent_of_the_mean_size": 0.1, "mean_absolute_difference_in_changes_between_members_as_percent_of_their_mean_size": 25.0}}}, {"quantity": "shift from the substrate's own line, of a surface atom that the species has changed, in eV", "methods_and_checks": ["Plane-wave PAW DFT in VASP 6.6.1, as the difference of total energies with and without a core hole, corrected on a surface for the hole's periodic images. Each functional takes the same structure, which r²SCAN+rVV10 in our DFT code relaxed, mostly from a learned potential's proposal. Each element's binding energies are tied to one measured line, so the functionals' agreement on their size shows little, and it's their changes between members that test them. The runs have a frozen core, and on our test molecules r²SCAN's 2p shifts of Al, Si, P and S were on average 6 to 7% larger than all-electron PySCF's, by up to 0.6 eV, and some metals' were off by as large a share or more. A small shift whose initial- and final-state parts nearly cancel can be off by a larger one. A member with unlike atoms of an element gives the sort that its note names. Unless the quantity names an element, that atom can be of another element from one member to the next, as the one that binds comes first. Outside metals each face has its own zero, its vacuum level, so a change of binding energy between faces includes that of their potentials, and spectra wouldn't show it as it stands. Members can differ in their site and coverage, and their own records have the known errors."], "members": [{"member": "bare Cu(111)", "note": "2p3/2 of surface Cu bonded to H and 9 Cu, and to Si of the species; its sort is unchecked against measurements", "r²SCAN": 0.18, "RPBE": 0.18, "PBEsol": 0.19}, {"member": "bare Ru(0001)", "note": "3d5/2 of surface Ru bonded to H and 9 Ru, and to Si of the species; its sort is unchecked against measurements", "r²SCAN": -0.28, "RPBE": -0.27, "PBEsol": -0.28}, {"member": "Ru(0001), with a quarter layer of O in hcp hollows (2×2)", "note": "3d5/2 of surface Ru bonded to O and 9 Ru, and to Si of the species; its sort is unchecked against measurements", "r²SCAN": -0.03, "RPBE": -0.04, "PBEsol": -0.05}, {"member": "bare Mo(110)", "note": "3d5/2 of surface Mo bonded to H and 10 Mo, and to Si of the species; its sort is unchecked against measurements", "r²SCAN": -0.23, "RPBE": -0.24, "PBEsol": -0.25}, {"member": "bare TiN(100)", "note": "2p3/2 of surface Ti bonded to 5 N, and to Si of the species; its sort is unchecked against measurements", "r²SCAN": 0.13, "RPBE": 0.07, "PBEsol": 0.04}], "agreement": {"margin": 0.1, "all methods": {"on_each_member's_sign": {"agree": 3, "disagree": 0, "too_close_to_tell": 2}, "on_each_pair's_order": {"agree": 7, "disagree": 0, "too_close_to_tell": 3}}, "RPBE against r²SCAN": {"on_each_member's_sign": {"agree": 3, "disagree": 0, "too_close_to_tell": 2}, "on_each_pair's_order": {"agree": 8, "disagree": 0, "too_close_to_tell": 2}, "mean_difference": -0.014, "mean_absolute_difference_as_percent_of_the_mean_size": 10.6, "mean_absolute_difference_in_changes_between_members_as_percent_of_their_mean_size": 11.7}, "PBEsol against r²SCAN": {"on_each_member's_sign": {"agree": 3, "disagree": 0, "too_close_to_tell": 2}, "on_each_pair's_order": {"agree": 7, "disagree": 0, "too_close_to_tell": 3}, "mean_difference": -0.024, "mean_absolute_difference_as_percent_of_the_mean_size": 16.5, "mean_absolute_difference_in_changes_between_members_as_percent_of_their_mean_size": 17.2}}}]}